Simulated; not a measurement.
{"formula": "MnSn2F11", "space_group": "C2", "property": "magnetic ordering temperature, exchange couplings and magnons", "method": {"name": "r²SCAN+U (U = 1.7 eV on Mn) fit to collinear orders' energies, with a classical Monte Carlo", "program": "The DFT code and UppASD 6.0.2", "known_error": "On oxides and fluorides with a U it was mostly too low, and came within a quarter of the measured ordering temperature for 7 of 9 in our first test but only 1 of 11 in a second, where it gave 0.1 to 2 times the measured one, and it was far too high for a ferromagnetic iodide."}, "notes": ["The couplings are from the energies of collinear orders, with the relaxed crystal held. 14 runs were made, in cells of up to 56 atoms. The k-meshes have 18 to 27 points.", "The Curie–Weiss temperature is much rougher than an ordering temperature, and can have the wrong sign where couplings compete.", "A coupling's neighbours are the number of such pairs that an atom of its first site has, on average.", "With the same couplings, quantum spins S would have mean-field and Curie–Weiss temperatures (S + 1)/S times as large as these classical ones.", "With a U the couplings and magnons may still be too strong. Classical spins order too low, which can hide that in the temperature.", "An element's sites are numbered as they come in the structure.", "The values leave out spin–orbit coupling.", "The remaining notes are on the crystal's structure and ground state.", "In our tests on five chlorides and bromides, the gap in r²SCAN with a U was up to 1.5 eV too narrow. We have tested no fluoride, whose gap may be several eV too narrow.", "r²SCAN+U can choose the wrong magnetic order, or give one to a crystal that really has none."], "values": {"curie_temperature_K": 11, "mean_field_temperature_K": 19, "curie_weiss_temperature_K": 19, "model_keeps_the_order": true, "magnon_bandwidth_meV": 5.0, "spin_wave_stiffness_meV_Å2": 8.1, "exchange_stiffness_pJ_per_m": 0.07, "mean_spins_with_what_they_induce_μB": {"Mn1": 4.0, "Mn2": 4.0}, "chief_couplings": [{"pair": "Mn1–Mn2", "distance_Å": 5.11, "neighbours": 2, "J_meV": 0.54}, {"pair": "Mn1–Mn2", "distance_Å": 5.29, "neighbours": 2, "J_meV": 1.93}, {"pair": "Mn1–Mn2", "distance_Å": 7.0, "neighbours": 2, "J_meV": 0.03}, {"pair": "Mn1–Mn1", "distance_Å": 7.63, "neighbours": 4, "J_meV": 0.02}, {"pair": "Mn1–Mn1", "distance_Å": 7.84, "neighbours": 2, "J_meV": -0.04}, {"pair": "Mn2–Mn2", "distance_Å": 7.63, "neighbours": 4, "J_meV": 0.02}]}, "structure": {"cell": {"a": 13.084, "b": 7.839, "c": 9.233, "beta": 131.18}, "sites": [["Mn", "2a", 0, 0, 0], ["Mn", "2b", 0, 0.3288, 0.5], ["Sn", "4c", 0.2304, 0.7888, 0.9376], ["Sn", "4c", 0.2494, 0.4886, 0.4442], ["F", "4c", 0.0547, 0.7025, 0.7313], ["F", "4c", 0.0784, 0.4929, 0.1918], ["F", "4c", 0.0906, 0.0059, 0.2569], ["F", "4c", 0.1064, 0.1267, 0.5224], ["F", "4c", 0.1022, 0.3284, 0.7626], ["F", "4c", 0.1132, 0.1912, 0.0254], ["F", "4c", 0.1396, 0.8472, 0.0481], ["F", "4c", 0.1434, 0.465, 0.5383], ["F", "4c", 0.1982, 0.8578, 0.6933], ["F", "4c", 0.2147, 0.7411, 0.467], ["F", "4c", 0.2522, 0.5464, 0.0527]], "relaxed_in": "r²SCAN+U (U = 1.7 eV on Mn)", "starting_structure": "a calculated one from the Alexandria database"}, "ground_state": {"method": "r²SCAN+U", "program": "dft", "energy_above_hull_meV_per_atom": 67, "magnetic_order": "ferromagnetic"}, "notes_on_the_results": {"notes": ["They are fitted to E = −Σ J e·e over pairs of unit vectors, so a positive J favours parallel spins. There are 7 couplings, out to 7.8 Å, which take in those of longer bonds. Of the couplings, 1 is too small to tell from none, and taken as none. The fit misses the energies by 0.02 meV per spin, where those energies span 5.0 meV per spin.", "All of one atom's couplings add up to: Mn1 +4.99, Mn2 +5.07 meV.", "In the model this order is stable against every small turn, so no spiral, canting or other order lies lower.", "The magnons are from linear spin-wave theory without anisotropy. Their stiffness is the geometric mean of three principal values that run from 3.6 to 21 meV Å²."]}, "run_times": {"this_property": ["r²SCAN+U single point, 14 runs (spin-polarised): from 17 s (28 atoms, 3×3×3 k-mesh) to 79 s (56 atoms, 18 k-points) on 16 vCPUs (Intel Xeon), summing to 9.8 min.", "UppASD, classical Heisenberg Monte Carlo temperature scan with the model's ground state and spin waves (2 spins and 11 couplings per cell, supercells of some thousands of spins): 32 s on 16 vCPUs (AMD EPYC).", "Together these used 2.7 vCPU-hours."]}}